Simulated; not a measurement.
{"formula": "Sr2CaAsCl3", "space_group": "P4/mmm", "property": "relaxed structure and formation energy", "method": {"name": "r²SCAN+rVV10", "program": "dft"}, "notes": ["A learned potential took the relaxation's first steps, and DFT finished it. No distortion of lower symmetry was looked for, except any that an order of spins or orbitals brings, so the crystal may be unstable against one.", "The hull is built from a list of measured and predicted phases of these elements, in the same method. Most of those were relaxed by a learned potential and then loosely by DFT, which in a few left the potential's cell as it was.", "A label such as Cl1 counts that element's sites, in the structure's order.", "The formation energy is relative to fcc Sr (ferromagnetic in r²SCAN+rVV10, unlike the real metal; the moments lower that metal by about 8 meV per Sr atom), fcc Ca, grey As and Cl₂ molecules.", "Our list of phases has no other structure of this formula, so none was compared.", "The gap in r²SCAN+rVV10 is typically 20 to 30% too narrow, by our tests."], "structure": {"cell": {"a": 6.006, "c": 5.851}, "sites": [["Sr", "2e", 0, 0.5, 0.5], ["Ca", "1a", 0, 0, 0], ["As", "1b", 0, 0, 0.5], ["Cl", "1d", 0.5, 0.5, 0.5], ["Cl", "2f", 0, 0.5, 0]], "relaxed_in": "r²SCAN+rVV10", "before_relaxation": {"source": "a calculated one from the Open Quantum Materials Database", "space_group": "P4/mmm", "cell": {"a": 6.047, "c": 5.892}, "sites": [["Sr", "2e", 0, 0.5, 0.5], ["Ca", "1a", 0, 0, 0], ["As", "1b", 0, 0, 0.5], ["Cl", "1d", 0.5, 0.5, 0.5], ["Cl", "2f", 0, 0.5, 0]]}}, "values": {"formation_energy_eV_per_atom": -2.363, "energy_above_hull_meV_per_atom": 36, "cohesive_energy_eV_per_atom": 4.23, "band_gap_eV": 1.87, "gap_is_direct": true, "least_direct_gap_eV": 1.87, "density_g_per_cm3": 3.12, "volume_Å3_per_atom": 30.14, "magnetic_order": "none", "dimensions_of_bonding": 3, "is_polar": false, "nearest_neighbours_Å": {"Ca–As": 2.93, "Sr–Cl": 2.93}, "neighbours": {"Sr": "4 Cl (2 at 2.93 and 2 at 3.00 Å) and 2 As at 3.00 Å [SrCl₄As₂ octahedron]", "Ca": "2 As at 2.93 Å and 4 Cl at 3.00 Å [CaAs₂Cl₄ octahedron]", "As": "2 Ca at 2.93 Å and 4 Sr at 3.00 Å", "Cl1": "4 Sr at 3.00 Å", "Cl2": "2 Sr at 2.93 Å and 2 Ca at 3.00 Å"}, "lowest_mixture_of_other_formulas": [{"formula": "SrCl2", "space_group": "Pnma", "share_of_atoms": 0.429, "formation_energy_eV_per_atom": -2.932, "structure_is_by_analogy": true}, {"formula": "Ca2AsCl", "space_group": "I4_1/amd", "share_of_atoms": 0.286, "formation_energy_eV_per_atom": -1.984, "structure_is_from": "our own calculations"}, {"formula": "Sr2AsCl", "space_group": "I4_1/amd", "share_of_atoms": 0.286, "formation_energy_eV_per_atom": -2.015, "structure_is_from": "our own calculations"}], "energy_above_that_mixture_meV_per_atom": 36}, "notes_on_the_results": {"notes": ["Through its 2 As and 4 Cl, Sr shares edges with 4 Sr and 4 Ca, and corners with 6 Sr (Sr–Cl/As–Sr 180°). Through its 2 As and 4 Cl, Ca shares edges with 8 Sr, and corners with 6 Ca (Ca–As/Cl–Ca 180°).", "The SrCl₂ in the mixture lies 9 meV per atom below a measured form, which is in space group Fm-3m (COD 1541509).", "No moments survive from a start with parallel spins.", "The band gap is direct, at Γ."], "on_the_method": {"known_error": "On compounds with a large volume per atom in our tests, it missed measured formation enthalpies by 0.06 eV per atom and volumes by 1.7% on average. Its competing phases and elements may have used any of our builds. Put on one zero, their energies agreed within 0.13 meV per atom in nine of ten, but about one magnetic run in fifty ended in another state."}}, "run_times": {"relaxation_and_ground_state": ["The learned potential PET-MAD, first guess at the structure, which DFT may not use (7 atoms): 15 s on 4 vCPUs (Intel Xeon).", "r²SCAN+rVV10 single point, 2 runs (7 atoms): 11 s (180 k-points) and 12 s (48 k-points, spin-polarised) on 4 vCPUs (Intel Xeon).", "r²SCAN+rVV10 relaxation (7 atoms, 48 k-points, 4 steps): 12 s on 4 vCPUs (Intel Xeon).", "r²SCAN+rVV10 single point with band energies, 2 runs (7 atoms, 48 k-points): 7 s (bands at 3 k-points) and 14 s (bands at 54 k-points) on 4 vCPUs (Intel Xeon).", "Together these used 4.7 vCPU-minutes."]}}